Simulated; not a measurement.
{"formula": "K2C5O9N8", "space_group": "P-1", "property": "electric field gradients and quadrupole couplings", "method": {"name": "r²SCAN", "program": "dft", "known_error": "In our tests on 74 crystals, 83 quadrupole couplings of various elements lay typically 10% from the measured ones, and within 25% four times in five, though small ones can be far off."}, "notes": ["The gradients are for atoms at rest. Vzz is the tensor's principal value of largest size. A coupling is the size of eQVzz/h, for the isotope's tabulated quadrupole moment Q (Stone, IAEA, INDC(NDS)-0833, 2021). A site's number counts its element's sites in the structure's order.", "The remaining notes are on the crystal's structure and ground state.", "The gap in r²SCAN is typically 20 to 30% too narrow, by our tests."], "caution": "Some of these results are doubtful; see the notes after them.", "structure": {"cell": {"a": 7.305, "b": 7.602, "c": 12.692, "alpha": 96.14, "beta": 95.22, "gamma": 117.52}, "sites": [["K", "2i", 0.0193, 0.1979, 0.3212], ["K", "2i", 0.176, 0.82, 0.0293], ["C", "2i", 0.2843, 0.3479, 0.6369], ["C", "2i", 0.2957, 0.3863, 0.75], ["C", "2i", 0.4139, 0.2926, 0.5764], ["C", "2i", 0.4247, 0.3741, 0.8392], ["C", "2i", 0.4751, 0.8017, 0.5515], ["O", "2i", 0.0433, 0.4266, 0.66], ["O", "2i", 0.0841, 0.4854, 0.8428], ["O", "2i", 0.1425, 0.1037, 0.8701], ["O", "2i", 0.2441, 0.4829, 0.0636], ["O", "2i", 0.2622, 0.989, 0.2681], ["O", "2i", 0.3093, 0.3473, 0.1943], ["O", "2i", 0.3348, 0.7534, 0.4613], ["O", "2i", 0.4306, 0.2129, 0.982], ["O", "2i", 0.4706, 0.9648, 0.81], ["N", "2i", 0.1351, 0.3713, 0.5855], ["N", "2i", 0.148, 0.4385, 0.7655], ["N", "2i", 0.3337, 0.2264, 0.901], ["N", "2i", 0.3637, 0.2237, 0.4686], ["N", "2i", 0.3662, 0.4808, 0.137], ["N", "2i", 0.4076, 0.8506, 0.6389], ["N", "2i", 0.4096, 0.689, 0.3767], ["N", "2i", 0.4529, 0.0562, 0.2713]], "relaxed_in": "r²SCAN", "starting_structure": "a measured one from the Crystallography Open Database"}, "values": {"sites": {"K1": {"Vzz_1e21_V_per_m2": 1.98, "asymmetry": 0.84, "isotope": "39K", "quadrupole_coupling_size_MHz": 2.88, "highest_NQR_line_MHz": 1.6}, "K2": {"Vzz_1e21_V_per_m2": -1.16, "asymmetry": 0.75, "isotope": "39K", "quadrupole_coupling_size_MHz": 1.69, "highest_NQR_line_MHz": 0.921}, "C1": {"Vzz_1e21_V_per_m2": 1.53, "asymmetry": 0.69}, "C2": {"Vzz_1e21_V_per_m2": 2.04, "asymmetry": 0.16}, "C3": {"Vzz_1e21_V_per_m2": 1.49, "asymmetry": 0.74}, "C4": {"Vzz_1e21_V_per_m2": -4.63, "asymmetry": 0.36}, "C5": {"Vzz_1e21_V_per_m2": -2.44, "asymmetry": 0.05}, "O1": {"Vzz_1e21_V_per_m2": 19.6, "asymmetry": 0.79, "isotope": "17O", "quadrupole_coupling_size_MHz": 12.1, "highest_NQR_line_MHz": 3.32}, "O2": {"Vzz_1e21_V_per_m2": 20.9, "asymmetry": 0.43, "isotope": "17O", "quadrupole_coupling_size_MHz": 12.9, "highest_NQR_line_MHz": 3.76}, "O3": {"Vzz_1e21_V_per_m2": 21.5, "asymmetry": 0.82, "isotope": "17O", "quadrupole_coupling_size_MHz": 13.3, "highest_NQR_line_MHz": 3.62}, "O4": {"Vzz_1e21_V_per_m2": -20.8, "asymmetry": 0.97, "isotope": "17O", "quadrupole_coupling_size_MHz": 12.9, "highest_NQR_line_MHz": 3.42}, "O5": {"Vzz_1e21_V_per_m2": 20.9, "asymmetry": 0.97, "isotope": "17O", "quadrupole_coupling_size_MHz": 12.9, "highest_NQR_line_MHz": 3.44}, "O6": {"Vzz_1e21_V_per_m2": 20.6, "asymmetry": 0.93, "isotope": "17O", "quadrupole_coupling_size_MHz": 12.8, "highest_NQR_line_MHz": 3.41}, "O7": {"Vzz_1e21_V_per_m2": 17.5, "asymmetry": 0.34, "isotope": "17O", "quadrupole_coupling_size_MHz": 10.9, "highest_NQR_line_MHz": 3.19}, "O8": {"Vzz_1e21_V_per_m2": -20.7, "asymmetry": 0.98, "isotope": "17O", "quadrupole_coupling_size_MHz": 12.8, "highest_NQR_line_MHz": 3.4}, "O9": {"Vzz_1e21_V_per_m2": 21.3, "asymmetry": 0.92, "isotope": "17O", "quadrupole_coupling_size_MHz": 13.2, "highest_NQR_line_MHz": 3.53}, "N1": {"Vzz_1e21_V_per_m2": 10.1, "asymmetry": 0.88, "Vzz_axis": "at 61° to its shortest bond (to C)", "isotope": "14N", "quadrupole_coupling_size_MHz": 4.99, "highest_NQR_line_MHz": 4.84}, "N2": {"Vzz_1e21_V_per_m2": 5.85, "asymmetry": 0.71, "Vzz_axis": "at 56° to its shortest bond (to O)", "isotope": "14N", "quadrupole_coupling_size_MHz": 2.89, "highest_NQR_line_MHz": 2.68}, "N3": {"Vzz_1e21_V_per_m2": 1.58, "asymmetry": 0.72, "Vzz_axis": "at 32° to its shortest bond (to O)", "isotope": "14N", "quadrupole_coupling_size_MHz": 0.779, "highest_NQR_line_MHz": 0.724}, "N4": {"Vzz_1e21_V_per_m2": -6.66, "asymmetry": 0.65, "Vzz_axis": "at 49° to its shortest bond (to C)", "isotope": "14N", "quadrupole_coupling_size_MHz": 3.29, "highest_NQR_line_MHz": 3.0}, "N5": {"Vzz_1e21_V_per_m2": 1.56, "asymmetry": 0.87, "Vzz_axis": "at 30° to its shortest bond (to O)", "isotope": "14N", "quadrupole_coupling_size_MHz": 0.77, "highest_NQR_line_MHz": 0.744}, "N6": {"Vzz_1e21_V_per_m2": 10.0, "asymmetry": 0.16, "Vzz_axis": "at 20° to its shortest bond (to N)", "isotope": "14N", "quadrupole_coupling_size_MHz": 4.95, "highest_NQR_line_MHz": 3.91}, "N7": {"Vzz_1e21_V_per_m2": 11.6, "asymmetry": 0.7, "Vzz_axis": "at 64° to its shortest bond (to C)", "isotope": "14N", "quadrupole_coupling_size_MHz": 5.72, "highest_NQR_line_MHz": 5.29}, "N8": {"Vzz_1e21_V_per_m2": 0.78, "asymmetry": 0.81, "Vzz_axis": "towards a neighbouring O", "isotope": "14N", "quadrupole_coupling_size_MHz": 0.384, "highest_NQR_line_MHz": 0.366}}}, "ground_state": {"method": "r²SCAN", "program": "dft", "energy_above_hull_meV_per_atom": 773, "magnetic_order": "none"}, "notes_on_the_results": {"notes": ["By Löwdin's projections, N1's p orbital along the axis of Vzz holds 0.87 electrons, and the two across it 1.35 each on average; N6's p orbital along the axis of Vzz holds 0.98 electrons, and the two across it 1.47 each on average; N7's p orbital along the axis of Vzz holds 0.85 electrons, and the two across it 1.39 each on average. These counts move charge from anions to cations, so they compare only between sites with like neighbours, and to about 0.03 electron. In our tests such counts followed large changes of a gradient, but not always those of about 10%.", "Where the asymmetry is near 1, Vzz's sign and axis say little."]}, "run_times": {"this_property": ["r²SCAN single point with electric field gradients (48 atoms, 75 k-points): 36 s on 16 vCPUs (AMD EPYC).", "r²SCAN single point (48 atoms, 75 k-points): 31 s on 16 vCPUs (AMD EPYC).", "Together these used 18 vCPU-minutes."]}}